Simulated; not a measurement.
{"formula": "MgCoMn3O8", "space_group": "C2/m", "property": "a calculation that gave no result", "of": {"calculation": "the spins' linear response", "settings": {"transition": "Curie", "functional": "r2SCAN"}}, "method": {"name": "the spins' linear response, for the crystal as relaxed in r²SCAN+U (U = 2.3 eV on Co and 1.7 eV on Mn)", "program": "dft"}, "notes": ["The remaining notes are on the crystal's structure and ground state.", "In our tests on oxides, the gap in r²SCAN with a U missed measured ones by 0.5 eV on average, and was about as often too wide as too narrow.", "r²SCAN+U can choose the wrong magnetic order, or give one to a crystal that really has none."], "caution": "The crystal's structure or ground state is in some doubt; see the notes after the results.", "structure": {"cell": {"a": 10.136, "b": 5.748, "c": 5.691, "beta": 122.15}, "sites": [["Mg", "2a", 0, 0, 0], ["Co", "2b", 0, 0.5, 0], ["Mn", "2d", 0, 0.5, 0.5], ["Mn", "4e", 0.25, 0.25, 0], ["O", "4i", 0.2351, 0, 0.2021], ["O", "4i", 0.2796, 0, 0.807], ["O", "8j", 0.0293, 0.2644, 0.772]], "relaxed_in": "r²SCAN+U (U = 2.3 eV on Co and 1.7 eV on Mn)", "starting_structure": "a calculated one from the Materials Project"}, "ground_state": {"method": "r²SCAN+U", "program": "dft", "energy_above_hull_meV_per_atom": 126, "magnetic_order": "ferrimagnetic"}, "notes_on_the_results": {"notes": ["The calculation in r²SCAN gave no ordering temperature. The response leaves out the U with which the crystal was relaxed. The response couldn't be completed, as happens where a moment dies on the finer mesh or the state is unstable, so there are no values.", "The remaining notes are on the crystal's structure and ground state.", "Another structure of this formula, one from the Materials Project in space group R-3m, lies 69 meV per atom below the crystal."]}, "run_times": {"this_calculation": ["r²SCAN single point (13 atoms, 120 k-points, spin-polarised, light settings): 27 s on 4 vCPUs (AMD EPYC).", "r²SCAN single point with exchange couplings, stopped by an error (13 atoms, 675 k-points, spin-polarised): 8.0 min on 16 vCPUs (AMD EPYC).", "Together these used 2.2 vCPU-hours."]}}